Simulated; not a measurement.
{"formula": "Lu2FeTiO6", "space_group": "P-1", "property": "effective masses", "method": {"name": "r²SCAN+U without spin–orbit coupling or phonons, as the bare bands' conductivity masses, averaged over each edge's carriers at 300 K", "program": "The DFT code and BoltzTraP2 26.3.1"}, "notes": ["A carrier's mass is the harmonic mean over directions.", "The distance to the next band is the least at one k-point, among the states within 0.1 eV of the edge.", "r²SCAN puts lutetium's filled 4f level too high, so it may form the valence top here or mix into it, where a real crystal's doesn't.", "The moments are held in their order, which a real crystal may have lost at 300 K. Another order, even of nearly the same energy, can halve or double a heavy mass.", "Values are capped at 50 mₑ. A heavier mass is only rough, and the interpolation's noise can make it far too light.", "These masses can depend strongly on the U, and with the same U two codes differed by a quarter in one of our tests. Real carriers in such a crystal may hop as small polarons, which are left out.", "The remaining notes are on the crystal's structure and ground state.", "In our tests on oxides, the gap in r²SCAN with a U missed measured ones by 0.5 eV on average, and was about as often too wide as too narrow.", "r²SCAN+U can choose the wrong magnetic order, or give one to a crystal that really has none."], "caution": "Some of these results are doubtful; see the notes after them.", "structure": {"cell": {"a": 5.483, "b": 5.48, "c": 5.475, "alpha": 91.3, "beta": 119.12, "gamma": 119.12}, "sites": [["Lu", "2i", 0.4422, 0.7217, 0.1648], ["Fe", "1a", 0, 0, 0], ["Ti", "1g", 0, 0.5, 0.5], ["O", "2i", 0.0847, 0.3686, 0.229], ["O", "2i", 0.1423, 0.2912, 0.762], ["O", "2i", 0.4695, 0.8468, 0.7585]], "relaxed_in": "r²SCAN+U (U = 2.5 eV on Fe and 1.4 eV on Ti)", "starting_structure": "a calculated one from the Alexandria database"}, "values": {"electron_mass_mₑ": 4.1, "electron_masses_by_direction_mₑ": {"at 18° from the normal to the ab plane": 2.5, "at 2° from [110]": 4.9, "at 18° from [1−10]": 7.7}, "electron_density_of_states_mass_mₑ": 6.1, "effective_density_of_conduction_states_at_300_K_per_cm3": 3.8e+20, "distance_to_the_next_conduction_band_of_its_spin_eV": 0.0, "hole_mass_mₑ": 19, "hole_masses_by_direction_mₑ": {"along [110]": 6.8, "at 18° from the normal to the ab plane": "over 50", "at 13° from [1−1−1]": "over 50"}, "hole_density_of_states_mass_mₑ": 17, "effective_density_of_valence_states_at_300_K_per_cm3": 1.8e+21, "distance_to_the_next_valence_band_of_its_spin_eV": 1.0}, "ground_state": {"method": "r²SCAN+U", "program": "dft", "energy_above_hull_meV_per_atom": 90, "magnetic_order": "antiferromagnetic"}, "notes_on_the_results": {"notes": ["Holes: 6.77 mₑ along [110], 95 at 18° from the normal to the ab plane and 260 at 13° from [1−1−1], with a harmonic mean of 18.5. Their density-of-states mass, with all bands and valleys, is 17.2 mₑ. At the edge's own wavevector, the next band of its spin lies 1.07 eV lower. Among the states within 0.1 eV of the edge, that vertical distance falls to about 1.00 eV.", "The magnetic cell is twice as large as the crystal's primitive cell. That folds the bands, so the next band can be the same one, brought from another wavevector.", "The remaining notes are on the crystal's structure and ground state.", "The lowest calculated mixture of competing phases rests on the fitted energy of Fe, with which that metal's compounds are usually off by 0.1 eV for each of its atoms, and seldom by over 0.3. Alloys and other metal-rich compounds of Fe are left out in r²SCAN+U, and one of them might lower the mixture."], "on_the_method": {"known_error": "We have no test on magnets or on bands as narrow as its electrons' and holes', whose masses depend strongly on the functional and the U, and whose real carriers often hop as small polarons."}}, "run_times": {"this_property": ["r²SCAN+U single point with band energies, 6 runs (20 atoms, 196 k-points, spin-polarised): from 28 s (bands at 132 k-points) to 3.0 min (bands at 320 k-points) on 16 vCPUs, summing to 7.5 min.", "BoltzTraP2, band interpolation and Boltzmann transport (20 atoms, 14 bands, 528 irreducible k-points): 9 s on 4 vCPUs (AMD EPYC).", "Together these used 2.0 vCPU-hours."]}}